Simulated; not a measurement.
{"formula": "ZnRhSnS4", "space_group": "Imma", "property": "magnetic moments under pressure", "method": {"name": "r²SCAN, from cells of slightly less and more volume with the shape and atoms relaxed, at 0 K", "program": "dft", "known_error": "In our tests of r²SCAN on three strongly magnetic metals, the net moment's fall with pressure was within 12% of the measured one in two of them, but three times too small in YFe₂, and in 29 crystals whose d ln m/d ln V was 1 or more, another meta-GGA found no magnetic order in half, and typically differed by a factor of two in the rest."}, "notes": ["The values leave out spin–orbit coupling.", "The remaining notes are on the crystal's structure and ground state.", "The magnetic orders were compared without spin–orbit coupling, which is strong on Rh, and can change which is lowest."], "caution": "The crystal's structure or ground state is in some doubt; see the notes after the results.", "structure": {"cell": {"a": 7.377, "b": 7.392, "c": 10.052}, "sites": [["Zn", "4e", 0, 0.25, 0.6349], ["Rh", "4c", 0.25, 0.25, 0.25], ["Sn", "4a", 0, 0, 0], ["S", "8h", 0, 0.0309, 0.2524], ["S", "8i", 0.2463, 0.25, 0.0136]], "relaxed_in": "r²SCAN", "starting_structure": "a calculated one from the Alexandria database"}, "values": {"log_moment_slope_with_log_volume": 3.67, "hydrostatic_bulk_modulus_GPa": 84.9}, "ground_state": {"method": "r²SCAN", "program": "dft", "energy_above_hull_meV_per_atom": 89, "magnetic_order": "antiferromagnetic"}, "notes_on_the_results": {"notes": ["With 2% less and more volume (steps of 0.02 in ln V), and the shape and atoms relaxed, in the same magnetic order, the pressure changes by +1.76 and −1.63 GPa, which is a bulk modulus of 84.9 GPa. Each 1% of volume changes a by 0.40%, b by 0.31% and c by 0.29%.", "The integral of the spin density's size, which is 0.08 μB per atom, changes by −9.09% when squeezed and by +5.59% when stretched, so d ln m/d ln V is 3.67.", "The remaining notes are on the crystal's structure and ground state.", "Only some starts reach its moments, and DFT often gives such a metal moments that the real one lacks, so this one's may not be real."]}, "run_times": {"this_property": ["r²SCAN relaxation in a fixed cell, 9 runs (28 atoms, 192 k-points, spin-polarised): from 64 s (3 steps) to 3.0 min (4 steps) on 16 vCPUs, summing to 17 min."]}}